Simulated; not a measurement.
{"formula": "La6MoO12", "space_group": "R-3", "property": "point defect", "of": {"defect": "interstitial La"}, "method": {"name": "r²SCAN supercell at one k-point, searched from several starting structures in PBEsol, corrected for its size, and set against HSE06's band edges", "program": "VASP 6.6.1, with our DFT code for the band edges and the permittivity, and pydefect 0.10.1 for the correction", "known_error": "This sort of defect wasn't checked systematically, but donors' levels deeper than 0.1 eV were 0.4 eV from measured ones on average, and anion vacancies' 0.6 eV; formation energies were 0.5 eV off for Schottky and Frenkel pairs, nearly all in halides, and a like calculation of neutral oxygen vacancies was 0.8 eV off."}, "notes": ["Charges from +3 to +1 were calculated, in a supercell of 57 atoms whose images lie 9.9 Å apart. There, at one mean-value k-point, away from Γ, VASP relaxed nine defect structures with PBEsol, and then, with r²SCAN, the best at each charge that the defect held. A relaxation stops, often at its first step in the second functional, once it is predicted to gain under 4 meV more in the first or 8 meV in the second, and that gain is counted. One that runs out of steps may have up to 50 meV left. The size correction (after Kumagai and Oba) uses a static permittivity of 22 to 36 by axis.", "Where La has a partly filled d or f shell, its levels are less sure, since r²SCAN misplaces such a shell.", "The remaining notes are on the crystal's structure and ground state.", "The gap in r²SCAN is typically 20 to 30% too narrow, by our tests."], "caution": "Some of these results are doubtful; see the notes after them.", "values": {"host_band_gap_eV": 3.72, "stable_charges": [3, 2, 1, 0], "further_charges_may_be_stable": true, "transition_levels": [{"charges": "+3/+2", "above_valence_band_eV": 2.55, "below_conduction_band_eV": 1.17}, {"charges": "+2/+1", "above_valence_band_eV": 3.01, "below_conduction_band_eV": 0.71}, {"charges": "+1/0", "above_valence_band_eV": null, "below_conduction_band_eV": null}], "formation_energy_with_fermi_level_at_valence_band_top_eV": {"+3": -4.63, "+2": -2.08, "+1": 0.93, "0": null}, "formation_energy_with_fermi_level_in_mid_gap_eV": 0.95, "growth_for_these_energies": {"favours_the_defect": "most", "chemical_potentials_from_elements_at_0_K_eV": {"La": -4.79}, "in_equilibrium_with": ["the phases into which the crystal would decompose, in its place", "solid La₂O₃ from the Materials Project", "solid La₂MoO₆ from the Materials Project", "solid La₄Mo₂O₁₁ from the Materials Project"]}, "opposite_growth": {"chemical_potentials_from_elements_at_0_K_eV": {"La": -7.56}, "in_equilibrium_with": ["the phases into which the crystal would decompose, in its place", "O₂ gas at 1000 K and 1 bar", "solid La₂O₃ from the Materials Project"], "adds_to_formation_energy_eV": 2.77}, "unpaired_electrons": {"+3": 0, "+2": 1, "+1": 0}, "capture_of_a_carrier": {"charge_before": 2, "captures": "hole", "zero_phonon_line_eV": 2.55, "relaxation_energy_eV": 0.91, "mean_phonon_energy_meV": 68, "huang_rhys_factor": 13.5, "classical_barrier_to_nonradiative_capture_eV": 0.74, "emission_peak_if_radiative_eV": 1.64, "emission_width_at_300_K_eV": 0.63}}, "structure": {"cell": {"a": 10.294, "c": 9.939}, "sites": [["La", "18f", 0.0482, 0.2566, 0.6486], ["Mo", "3a", 0, 0, 0], ["O", "18f", 0.0375, 0.2277, 0.4046], ["O", "18f", 0.0403, 0.1754, 0.8939]], "relaxed_in": "r²SCAN", "starting_structure": "a calculated one from the Alexandria database"}, "ground_state": {"method": "r²SCAN", "program": "our DFT code", "energy_above_hull_meV_per_atom": 8, "magnetic_order": "none"}, "notes_on_the_results": {"notes": ["Aligned by the mean electrostatic potential, HSE06's valence-band top lies 0.66 eV below r²SCAN's, and its conduction-band bottom 0.29 eV above r²SCAN's, whose gap is 2.78 eV with the supercell's settings. Unless it is said below, a deep level stays put while those edges move, so its depth changes by that edge's shift.", "The level (+1/0) isn't settled: at a charge of 0, its electron might trap itself in so polar a crystal, and no distortion that would trap it was calculated. It isn't known whether the defect can turn negative.", "At a charge of +3, it has 6 O at 2.36 to 2.40 Å. At a charge of +2, with one unpaired electron and 75% of the atoms' spin on one Mo, it has 6 O at 2.35 to 2.45 Å. At a charge of +1, it has 6 O at 2.27 to 2.65 Å, and one Mo atom has moved 0.9 Å away from it.", "These energies put the crystal 8 meV per atom above its competing phases of other formulas, which is within the functional's error, so it is taken as level with them, which narrows the chemical potentials' range or fixes them. From its element at 0 K, whatever else that would form, it costs 4.79 eV less.", "At a charge of +2 the defect can capture a hole from the valence-band top, which frees 2.55 eV. The atoms then move, by 2.1 amu^½ Å in mass-weighted distance, and give 0.91 eV to phonons, so the emission peaks at 1.64 eV. Of that relaxation, 0.31 eV is the correction for the cell's size, mostly for the ions' polarisation beyond it. The motion and its forces are only those within the cell. By the forces that set off that motion, the phonons' mean energy is 68 meV, and so the Huang–Rhys factor is 13. That makes the band 0.58 eV wide at half its height in the cold, and 0.63 eV at 300 K. The two states' parabolas cross 0.74 eV up, which is the classical barrier to capture without light. Any error in HSE06's gap passes into these energies. Stiff modes rule the phonons' mean energy, so the Huang–Rhys factor is a lower bound. The hole is taken from its band's edge, though by this method it first traps itself in this crystal, by 0.69 eV, which would lower the zero-phonon line by as much. In our tests in GaN, this method's emission peaks were 0.15 to 0.9 eV too low.", "These further numbers aren't settled. With a calculated band mass of 5.5 free-electron masses, a hydrogen-like model would bind the electron at a charge of 0 by roughly 0.08 eV, though it doesn't hold for so tight an orbit.", "These numbers aren't settled, and are only for information. With the Fermi level at the valence-band top, the formation energy came out at 4.57 eV or less at a charge of 0. A bound isn't a run's energy, but that of the next charge with a weakly bound carrier added.", "O₂ is taken as no richer than at 1000 K and 1 bar, and all else is at 0 K. With the Fermi level less than 1.54 eV above the valence-band top its energy is below zero, so it would form until it had pushed the Fermi level back.", "The size correction reaches 1.9 eV, so the energy at a charge of +3 is less sure. Each charge's spin was chosen at a k-point that splits degenerate levels, and in PBEsol unless another came close there, so a higher one may be the true one. Only its likeliest places were calculated, so a lower one may have been missed. Only the nearest neighbours are listed, so longer bonds may be left out. In such a compound of Mo, HSE06's gap may be too wide as well as too narrow, and the levels' depths err with it. The edges' error also passes into the formation energies of charged states, and of those with a shallow or localised carrier."]}, "run_times": {"this_property": ["Our DFT code, r²SCAN single point (19 atoms, 54 k-points): 9 s on 4 vCPUs (Intel Xeon 6975P-C).", "Our DFT code, HSE06 single point with band energies (19 atoms, 54 k-points, bands at 2 k-points): 2.5 min on 16 vCPUs (AMD EPYC).", "Our DFT code, r²SCAN single point with band energies (19 atoms, 81 k-points, bands at 4 k-points): 19 s on 4 vCPUs (Intel Xeon Platinum 8488C).", "Our DFT code, r²SCAN DFPT Γ-point phonons, permittivity and Born charges with their ground state (19 atoms, 54 k-points, further k-points of its own for the field's response): 2.0 min on 4 vCPUs (Intel Xeon 6975P-C).", "pydefect, finite-size charge corrections, 14 runs: 2 to 3 s each on 4 vCPUs (AMD EPYC), summing to 39 s.", "Its runs, timed or not, include those on the perfect crystal, and any on an element, but not those behind its hull of competing phases."]}}